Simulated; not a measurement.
{"title": "HF breaking the Si–O back bond of (*O)₃Si(OH), with a second HF as the proton's relay, on amorphous SiO₂ with 2.1 OSiMe₃ and 2.1 OH per nm², at site 2", "sort": "cleavage of a back bond", "process": "chemical etching, by neutral molecules or atoms in a vacuum, with no ions, light or solvent", "equation": "(*O)₃Si(OH) + HF(g) + HF(g) → (*O)₂SiF(OH) + *OH + HF(g)", "notation": "A star marks an atom that is bound to the rest of the solid, a dot a dangling bond, and (g) one molecule or atom in the gas.", "surface": "amorphous SiO₂ with 2.1 OSiMe₃ and 2.1 OH per nm². The values are those of this slab's site 2 alone, and a glass's other sites can differ widely, even with the same formula.", "molecules": ["HF, hydrogen fluoride"], "series": [{"series": "A molecule breaks one of a surface atom's bonds (the etchant: HF; the surface: amorphous SiO₂ with 2.1 OSiMe₃ and 2.1 OH per nm²; the site: 2; the bond: to *O (a back bond); the atom's end groups: (OH); the atom's bonds to the solid: 3)", "what_changes": "the proton's relay", "here": "HF"}, {"series": "A molecule breaks one of a surface atom's bonds (the etchant: HF; the proton's relay: HF; the atom's end groups: (OH); the atom's bonds to the solid: 3; the kind of bond: one to the solid)", "what_changes": "the surface and its site, and where an atom has unlike bonds the one that breaks", "here": "amorphous SiO₂ with 2.1 OSiMe₃ and 2.1 OH per nm²; site 2; (*O)₃Si(OH); bond to *O (a back bond)"}], "method": {"slab": "The slab was cut from a glass that the learned potential PET-MAD-S 1.6 quenched from the melt, and that r²SCAN+rVV10 relaxed to zero stress. Its lower part is held, and the cut bonds there are capped with H or OH. That potential chose which silanols to condense, and annealed the top, and r²SCAN+rVV10 then chose among several forms. SiMe₃ took the place of H in half of the silanols. For this record DFT relaxed all but the 34 held atoms of the slab's 137 (Si₃₂C₉H₃₆O₆₀), in a periodic cell of 12.05 by 12.04 Å at 91° (1.45 nm²) that is 27.5 Å high. The cell's sides and the held atoms' places were set beforehand, with our DFT code, another plane-wave PAW code.", "dft": "Plane-wave PAW DFT in VASP 6.6.1, with a cutoff of 500 eV, the Γ point alone, Gaussian smearing of 0.01 eV and a dipole correction. Each gas is one molecule in a box, at the same cutoff. The PAW datasets are VASP's C_GW_new, F_GW_new, H_GW, O_GW_new and Si, whose projectors are applied in real space on slabs. Structures were converged on r²SCAN+rVV10's own forces, to 0.03 eV/Å unless a doubt says otherwise, by our optimiser, in which a learned potential only chooses the next point. Each energy is then a single point from a fresh start, with its total moment held at a whole number. Where a closed shell on a slab had orbitals that polarise easily, or a narrow gap, a start with opposed moments was tried too, and a triplet if that won, if the gap was narrow or, in r²SCAN+rVV10, if one atom had filled and empty levels close together. A molecule with a small gap was tried at other total moments. Other methods began from r²SCAN+rVV10's moments, and on a slab kept an open shell's total. The lowest state is given, and that search can miss a lower one. The values in HSE06-D3(BJ), rev-vdW-DF2 and RPBE are such single points on r²SCAN+rVV10's structures, and not those methods' own minima or saddles. RPBE has no dispersion term, so can put a state that dispersion binds, as it does a large adsorbed molecule, far too high. Short launches in RPBE start each run, seed its spins, and print the charges of r²SCAN+rVV10's orbitals, which they then hold still. Their energies and forces, of which VASP can warn, aren't used. HSE06's exact exchange is on VASP's coarser grid (PRECFOCK = Fast), which by an estimate puts about 1% of such cases off by 0.02 to 0.05 eV, or over 10% of a small value.", "search": "Paths were searched with the potential PET-MAD (PET-MAD-S 1.6, learned from r²SCAN without spin), with D3(BJ) added. From 3 choices of reacting atoms it relaxed 208 poses with the bonds half made, tried to climb from 29 of them to saddles, and drove the bonds from 16 other starts, and found 20 paths, repeats included. 5 of the lowest paths were then tried in DFT. The record gives one that runs downhill from the gas if there is one, and otherwise the lowest, preferring those without side reactions. Each saddle has a negative curvature in DFT, and was followed down on both sides. A lower path, or another reaction altogether, may exist. Any barrier between the gas and the path's start wasn't searched for in DFT. Beside those counts, a second search from 40 new starts, with another learned potential, offered DFT two further paths. The lowest product was also sought by a second search, from new starts. Adsorbed forms were then sought again, by 236 relaxations on PET-MAD, this time also keeping those in which a proton passes to a base. DFT relaxed none of the new forms.", "clusters": "A value “on a cluster” is the slab's in HSE06-D3(BJ), plus the named method's less HSE06-D3(BJ)'s on H8F2O4Si2, which is cut from each structure around the reacting atoms, with H on its 5 cut bonds. A gas is its own cluster. Those runs are PySCF's, all-electron and scalar-relativistic (X2C), with density fitting and no counterpoise correction. The functionals are in x2c-TZVPPall with added diffuse functions, and the VV10 and rVV10 terms are evaluated on densities that were converged without them. CCSD(T) is on restricted Hartree–Fock orbitals in x2c-TZVPPall, with a frozen core, and without the empty natural orbitals that MP2 and HSE06 hardly fill. MP2 adds those orbitals and the step to x2c-QZVPPall with diffuse functions, without extrapolating. Whatever the cluster leaves out, such as most of a molecule's binding by dispersion, stays the hybrid's. As a test of the cut, the change from r²SCAN+rVV10 to HSE06-D3(BJ) in the barrier differs by 0.12 eV between cluster and slab, or 8% of that value. In six steps of deposition, ωB97M-V's values on a cluster lay a mean 0.07 eV (6%) from its values on the whole slab in our DFT code, mostly binding more, and 0.19 eV (25%) for one adsorption.", "zero_point_terms": "They are harmonic, from the vibrations of 11 atoms at and around the reacting bonds, with all the others held. DFT's are from central differences of 0.03 Å, which soften the turning of an X–H, so that a free H₂'s or HF's reads up to about 200i cm⁻¹. "}, "known_errors": ["Where 17 saddles from the same search were set against experiments, mostly for small molecules on silicon and metals, r²SCAN+rVV10's energy from the gas was off by 0.38 eV on average (70% of their mean size), and too low in 16. Against seven measured activation energies of eliminations from silanes, halodisilanes and germanes in the gas, r²SCAN+rVV10 with zero-point terms was off by 0.18 eV on average (8%), and missed our mark on the changes between like reactions (0.28 eV off, or about 100% of their mean size). On those molecules ωB97M-V (7%) and CCSD(T) (5%) met our marks. The highest step of one atom's removal didn't predict the measured activation energies of eight whole etches of Si and SiO₂, and missed our mark. Three of those, all by halogens or their atoms, had a stage for which no path to a stable product was found, and the other five were off by 0.8 eV on average (about 80%). These checks, and any counts of repeated searches, are from calculations in our DFT code, another code. The quickest 26 of 28 steps that were searched afresh in both codes had the same sort of outcome, though in one a search found only a part of the path. Their r²SCAN+rVV10 barriers and other energies differed by a mean 0.018 eV (under 2%), and by at most 0.05 eV but for two reaction energies (0.13 and 0.28 eV), whose searches probably found different products. The other 2 weren't compared.", "In a random 44 steps with a whole barrier, a harder search from another seed moved that by a mean 0.04 eV (3%), and lowered no highest saddle by over 0.05 eV, but in two it found only a barrier 0.3 or 0.5 eV (5 or 48%) higher. Of eight with a partial or stray path, it lowered one by 1.05 eV (75% of those barriers' mean). Of 11 with no barrier, it gave a saddle in one. ", "Energies are electronic ones, extrapolated to no smearing, with no zero-point, thermal or entropy terms and no spin–orbit coupling. They hold for this slab and coverage, and the slab's size wasn't varied for this case.", "A lower adsorbed form may still lie nearby. "], "doubts": ["This is one patch of 1.5 nm² of one glass, whose sites differ from each other and from other patches'. It has strained small rings, and hollows about 5 Å deep.", "Some of these results are doubtful; see the notes after them."], "reacting_bonds": {"mechanism_searched": "The reacting Si atom gains F, and the O atom from which it parts gains H. The proton goes by way of a second HF, which takes it and gives up one of its own.", "site_and_mechanism": "by a relay", "bonds_to_form": ["Si69–F138", "F140–H139", "O77–H141"], "bonds_to_break": ["F138–H139", "F140–H141", "Si69–O77"]}, "outcome": "Two saddles were found on the path. The step's largest rise is from the adsorbed complex to the products apart.", "values": [{"quantity": "barrier", "definition": "The energy of saddle 1 less that of the adsorbed complex. It's the path's largest rise from a minimum to a later saddle. The path itself starts 0.41 eV above the latter, and no barrier between those two was calculated.", "eV": {"r²SCAN+rVV10": 1.43, "CCSD(T) on a cluster": 1.67, "HSE06-D3(BJ)": 1.56, "rev-vdW-DF2": 1.39, "RPBE": 1.52, "ωB97M-V on a cluster": 1.52}, "agreement": "The slab's 3 methods with dispersion span 0.17 eV, or 12% of r²SCAN+rVV10's value.", "zero_point_term_to_add_eV": {"r²SCAN+rVV10": -0.05}}, {"quantity": "saddle's energy from the gas", "definition": "The energy of saddle 1 less that of the reactants apart. It's negative where the saddle lies below the gas's level.", "eV": {"r²SCAN+rVV10": 0.26, "CCSD(T) on a cluster": 0.73, "HSE06-D3(BJ)": 0.55, "rev-vdW-DF2": 0.35, "RPBE": 1.22, "ωB97M-V on a cluster": 0.54}, "agreement": "The slab's 3 methods with dispersion agree on the sign, and span 0.29 eV, or 112% of r²SCAN+rVV10's value. RPBE, without dispersion, has the same sign as r²SCAN+rVV10.", "zero_point_term_to_add_eV": {"r²SCAN+rVV10": 0.12}}, {"quantity": "reverse barrier", "definition": "The energy of saddle 1 less that of the path's end. It's the largest such rise on the way back from the path's end.", "eV": {"r²SCAN+rVV10": 0.32, "CCSD(T) on a cluster": 0.51, "HSE06-D3(BJ)": 0.37, "rev-vdW-DF2": 0.26, "RPBE": 0.23, "ωB97M-V on a cluster": 0.44}, "agreement": "The slab's 3 methods with dispersion span 0.11 eV, or 34% of r²SCAN+rVV10's value.", "zero_point_term_to_add_eV": {"r²SCAN+rVV10": -0.08}}, {"quantity": "largest rise", "definition": "Each method's own largest rise from one state to a later one, between the reactants and the products, among the states that it calculated. In r²SCAN+rVV10 it's from the adsorbed complex to the products apart. In r²SCAN+rVV10 its surface after the step lies 1.44 eV above the lowest product found, so a better way to the gas may need up to that much less.", "eV": {"r²SCAN+rVV10": 1.6, "CCSD(T) on a cluster": 1.67, "HSE06-D3(BJ)": 1.59, "rev-vdW-DF2": 1.56, "RPBE": 1.52, "ωB97M-V on a cluster": 1.52}, "agreement": "The slab's 3 methods with dispersion span 0.04 eV, or 3% of r²SCAN+rVV10's value.", "zero_point_term_to_add_eV": {"r²SCAN+rVV10": -0.05}}, {"quantity": "adsorption energy", "definition": "The energy of the adsorbed complex less that of the reactants apart. It's negative where the gas binds, before it reacts. Only places near the reacting sites were searched.", "eV": {"r²SCAN+rVV10": -1.18, "CCSD(T) on a cluster": -0.94, "HSE06-D3(BJ)": -1.01, "rev-vdW-DF2": -1.04, "RPBE": -0.3, "ωB97M-V on a cluster": -0.98}, "agreement": "The slab's 3 methods with dispersion agree on the sign, and span 0.17 eV, or 14% of r²SCAN+rVV10's value. RPBE, without dispersion, has the same sign as r²SCAN+rVV10.", "zero_point_term_to_add_eV": {"r²SCAN+rVV10": 0.17}}, {"quantity": "reaction energy", "definition": "The energy of the products apart less that of the reactants apart. It's negative where the step releases energy. The surface after was relaxed from this path's end, and may not be in its lowest form.", "eV": {"r²SCAN+rVV10": 0.42, "CCSD(T) on a cluster": 0.58, "HSE06-D3(BJ)": 0.58, "rev-vdW-DF2": 0.52, "RPBE": 1.12, "ωB97M-V on a cluster": 0.49}, "agreement": "The slab's 3 methods with dispersion agree on the sign, and span 0.16 eV, or 38% of r²SCAN+rVV10's value. RPBE, without dispersion, has the same sign as r²SCAN+rVV10.", "zero_point_term_to_add_eV": {"r²SCAN+rVV10": 0.12}}, {"quantity": "reaction energy to the lowest product found", "definition": "The same equation's energy, to the lowest product of a separate search over sites and conformers, which a learned potential proposed and DFT relaxed. No path to that product was calculated. This case's series take this value. Its route or site: by a relay. In it O58 is bonded to H141 and Si43; Si69 is bonded to F138, O76, O90 and O77; F138 is bonded to Si69; H141 is bonded to O58.", "eV": {"r²SCAN+rVV10": -1.02, "HSE06-D3(BJ)": -0.87, "rev-vdW-DF2": -0.94, "RPBE": -0.64}, "agreement": "The slab's 3 methods with dispersion agree on the sign, and span 0.15 eV, or 15% of r²SCAN+rVV10's value. RPBE, without dispersion, has the same sign as r²SCAN+rVV10."}, {"quantity": "reaction energy before anything leaves", "definition": "The energy of the path's end less that of the reactants apart.", "eV": {"r²SCAN+rVV10": -0.06, "CCSD(T) on a cluster": 0.22, "HSE06-D3(BJ)": 0.18, "rev-vdW-DF2": 0.09, "RPBE": 0.99, "ωB97M-V on a cluster": 0.1}, "agreement": "The slab's 3 methods with dispersion disagree on the sign, and span 0.24 eV. RPBE, without dispersion, has the opposite sign to r²SCAN+rVV10. CCSD(T) on a cluster has the opposite sign to r²SCAN+rVV10. ωB97M-V on a cluster has the opposite sign to r²SCAN+rVV10.", "zero_point_term_to_add_eV": {"r²SCAN+rVV10": 0.2}}, {"quantity": "desorption energy of what leaves", "definition": "The energy of the products apart less that of the path's end. It includes the surface's relaxation afterwards, and no barrier to it was searched for. In r²SCAN+rVV10 its surface after the step lies 1.44 eV above the lowest product found, so a better way to the gas may need up to that much less.", "eV": {"r²SCAN+rVV10": 0.48, "CCSD(T) on a cluster": 0.36, "HSE06-D3(BJ)": 0.4, "rev-vdW-DF2": 0.43, "RPBE": 0.13, "ωB97M-V on a cluster": 0.39}, "agreement": "The slab's 3 methods with dispersion agree on the sign, and span 0.08 eV, or 17% of r²SCAN+rVV10's value. RPBE, without dispersion, has the same sign as r²SCAN+rVV10.", "zero_point_term_to_add_eV": {"r²SCAN+rVV10": -0.08}}], "rate_constants": {"about": "log₁₀ of rates in s⁻¹ over one saddle at one site, by harmonic transition-state theory. Each takes its method's energies, and r²SCAN+rVV10's quantum vibrations of the atoms that the zero-point terms cover, with those under 50 cm⁻¹ raised to that. The spread is that of the methods with dispersion. It isn't the whole error, since tunnelling, other paths, anharmonic motion and the other atoms' entropy are left out. None is given where a barrier is too low for the theory, or from a molecule that the method binds by under 3kT. They haven't been checked against measurements, and aren't rates of growth or etching.", "tables": [{"of": "From the adsorbed complex over saddle 1. The molecule can desorb instead, so this doesn't rank gases by how readily they react. The products lie above this saddle, so the whole step can be far slower.", "rates": [{"celsius": 25, "log10_per_second": {"r²SCAN+rVV10": -12.0, "CCSD(T) on a cluster": -16.0, "HSE06-D3(BJ)": -14.1, "rev-vdW-DF2": -11.3, "RPBE": -13.5, "ωB97M-V on a cluster": -13.4}, "spread_in_decades": 4.7}, {"celsius": 250, "log10_per_second": {"r²SCAN+rVV10": -2.2, "CCSD(T) on a cluster": -4.5, "HSE06-D3(BJ)": -3.4, "rev-vdW-DF2": -1.8, "RPBE": -3.1, "ωB97M-V on a cluster": -3.0}, "spread_in_decades": 2.7}, {"celsius": 600, "log10_per_second": {"r²SCAN+rVV10": 2.9, "CCSD(T) on a cluster": 1.6, "HSE06-D3(BJ)": 2.2, "rev-vdW-DF2": 3.2, "RPBE": null, "ωB97M-V on a cluster": 2.4}, "spread_in_decades": 1.6}]}, {"of": "Backwards from the path's end over saddle 1. The molecule can desorb instead, so this doesn't rank gases by how readily they react.", "rates": [{"celsius": 25, "log10_per_second": {"r²SCAN+rVV10": 8.0, "CCSD(T) on a cluster": 4.7, "HSE06-D3(BJ)": 7.1, "rev-vdW-DF2": 8.9, "RPBE": null, "ωB97M-V on a cluster": 5.9}, "spread_in_decades": 4.2}, {"celsius": 250, "log10_per_second": {"r²SCAN+rVV10": 9.6, "CCSD(T) on a cluster": 7.7, "HSE06-D3(BJ)": 9.0, "rev-vdW-DF2": 10.1, "RPBE": null, "ωB97M-V on a cluster": 8.4}, "spread_in_decades": 2.4}, {"celsius": 600, "log10_per_second": {"r²SCAN+rVV10": 10.3, "CCSD(T) on a cluster": 9.2, "HSE06-D3(BJ)": 10.0, "rev-vdW-DF2": 10.6, "RPBE": null, "ωB97M-V on a cluster": 9.6}, "spread_in_decades": 1.4}]}]}, "notes": ["Where two minima follow each other on the path, the saddle between them wasn't located. They can differ in conformation or in bonding."], "states": {"about": "All of these are r²SCAN+rVV10's, unless a key names another method. An atom's number is its place in the cell, and a bonded neighbour is any atom within about 1.3 times the sum of the covalent radii, which at a saddle can be a mere contact. Energies count from the surface before the step, with any arriving gas far away. An imaginary wavenumber is from DFT's curvature along a direction that the optimiser's model gave, so its size is roughly a lower limit. Stiff vibrations are the harmonic ones above 1300 cm⁻¹, of the atoms around the reacting bonds alone. A slab's gap and edges are those of the whole thin slab at its k-points, surface states and underside included, so they aren't the material's own. Where a molecule has no bound empty level, its LUMO is a state of its box. The dipole is the whole cell's, and is positive where its positive end is on top. Bader's charges are from VASP's smooth valence density, in basins that critic2 found, and in tests lay up to 0.23 e from those of our DFT code (about 6% of Si's, and 10% of H's). ", "in_order": [{"state": "the surface before the step", "is": "a minimum", "lengths_Å": {"Si69–O77": 1.6}, "stiff_vibrations_per_cm": [3728], "bonded_neighbours_Å": {"Si69": "O77 1.60, O76 1.61, O90 1.62, O58 1.65", "O77": "Si69 1.60, Si74 1.61"}, "bader_charges_e": {"Si69": 3.23, "O77": -1.63}, "gap_eV": {"r²SCAN+rVV10": 5.6, "HSE06-D3(BJ)": 6.5}, "band_edges_from_the_vacuum_eV": {"r²SCAN+rVV10": {"highest_filled": -7.0, "lowest_empty": -1.4}, "HSE06-D3(BJ)": {"highest_filled": -7.68, "lowest_empty": -1.18}}, "dipole_e_Å": -0.08, "angles_deg": {"Si69–O77–Si74": 134}}, {"state": "the first arriving gas", "is": "a molecule of HF", "lengths_Å": {"F138–H139": 0.92}, "stiff_vibrations_per_cm": [4055], "bonded_neighbours_Å": {"F138": "H139 0.92", "H139": "F138 0.92"}, "bader_charges_e": {"F138": -0.77, "H139": 0.77}, "homo_lumo_gap_eV": {"r²SCAN+rVV10": 9.72, "HSE06-D3(BJ)": 10.73}}, {"state": "the second arriving gas", "is": "a molecule of HF", "lengths_Å": {"F140–H141": 0.92}, "stiff_vibrations_per_cm": [4055], "bonded_neighbours_Å": {"F140": "H141 0.92", "H141": "F140 0.92"}, "bader_charges_e": {"F140": -0.77, "H141": 0.77}, "homo_lumo_gap_eV": {"r²SCAN+rVV10": 9.72, "HSE06-D3(BJ)": 10.73}}, {"state": "the adsorbed complex", "is": "a minimum off the path, the lowest that was found with the gas whole, which may lie at another site", "energy_eV": -1.18, "lengths_Å": {"F140–H139": 3.55, "F138–H139": 0.97, "F140–H141": 0.95, "H139–O90": 1.53, "H141–O92": 1.62}, "stiff_vibrations_per_cm": [3070, 3356, 3637], "bonded_neighbours_Å": {"O90": "H91 0.97, Si69 1.64", "O92": "H93 0.98, Si72 1.63", "F138": "H139 0.97", "H139": "F138 0.97", "F140": "H141 0.95", "H141": "F140 0.95"}, "bader_charges_e": {"O90": -1.47, "O92": -1.51, "F138": -0.81, "H139": 0.78, "F140": -0.83, "H141": 0.78, "sum over the atoms from the gas": -0.08}, "gap_eV": {"r²SCAN+rVV10": 5.67, "HSE06-D3(BJ)": 6.57}, "dipole_e_Å": -0.07}, {"state": "the path's start", "is": "a minimum", "energy_eV": -0.77, "lengths_Å": {"Si69–F138": 4.2, "F140–H139": 1.67, "O77–H141": 1.58, "F138–H139": 0.94, "F140–H141": 0.96, "Si69–O77": 1.63}}, {"state": "saddle 1", "is": "a saddle", "energy_eV": 0.26, "lengths_Å": {"Si69–F138": 1.95, "F140–H139": 1.13, "O77–H141": 1.09, "F138–H139": 1.16, "F140–H141": 1.3, "Si69–O77": 1.75}, "angles_deg": {"H139–F138–Si69": 104, "O77–Si69–F138": 81, "F138–H139–F140": 159, "H141–F140–H139": 83, "F140–H141–O77": 160, "Si69–O77–H141": 106}, "imaginary_wavenumber_per_cm": 459, "stiff_vibrations_per_cm": [1395, 1732, 2054, 3592], "bonded_neighbours_Å": {"Si69": "O76 1.61, O90 1.63, O58 1.73, O77 1.75, F138 1.95", "O77": "H141 1.09, Si74 1.68, Si69 1.75", "F138": "H139 1.16, Si69 1.95", "H139": "F140 1.13, F138 1.16", "F140": "H139 1.13", "H141": "O77 1.09"}, "bader_charges_e": {"Si69": 3.24, "O77": -1.56, "F138": -0.81, "H139": 0.73, "F140": -0.76, "H141": 0.7}, "gap_eV": {"r²SCAN+rVV10": 5.6, "HSE06-D3(BJ)": 6.48}, "dipole_e_Å": -0.06}, {"state": "intermediate 1", "is": "a minimum", "energy_eV": 0.1, "lengths_Å": {"Si69–F138": 1.71, "F140–H139": 0.96, "O77–H141": 0.99, "F138–H139": 1.62, "F140–H141": 1.7, "Si69–O77": 1.89}}, {"state": "intermediate 2", "is": "a minimum", "energy_eV": -0.06, "lengths_Å": {"Si69–F138": 1.63, "F140–H139": 0.97, "O77–H141": 0.99, "F138–H139": 2.69, "F140–H141": 1.7, "Si69–O77": 1.99}}, {"state": "saddle 2", "is": "a saddle", "energy_eV": -0.04, "lengths_Å": {"Si69–F138": 1.6, "F140–H139": 0.96, "O77–H141": 0.98, "F138–H139": 2.77, "F140–H141": 1.77, "Si69–O77": 2.29}, "angles_deg": {"H139–F138–Si69": 73, "O77–Si69–F138": 76, "F138–H139–F140": 109, "H141–F140–H139": 82, "F140–H141–O77": 153, "Si69–O77–H141": 106}, "stiff_vibrations_per_cm": [3236, 3554, 3559], "bonded_neighbours_Å": {"Si69": "F138 1.60, O90 1.63, O76 1.65, O58 1.67", "O77": "H141 0.98, Si74 1.64", "F138": "Si69 1.60", "H139": "F140 0.96", "F140": "H139 0.96", "H141": "O77 0.98"}, "bader_charges_e": {"Si69": 3.24, "O77": -1.49, "F138": -0.85, "H139": 0.77, "F140": -0.81, "H141": 0.69}, "gap_eV": {"r²SCAN+rVV10": 5.51, "HSE06-D3(BJ)": 6.4}, "dipole_e_Å": -0.13}, {"state": "the path's end", "is": "a minimum", "energy_eV": -0.06, "lengths_Å": {"Si69–F138": 1.58, "F140–H139": 0.96, "O77–H141": 0.97, "F138–H139": 2.75, "F140–H141": 1.81, "Si69–O77": 2.68}, "stiff_vibrations_per_cm": [3287, 3463, 3642], "bonded_neighbours_Å": {"Si69": "F138 1.58, O90 1.62, O76 1.64, O58 1.65", "O77": "H141 0.97, Si74 1.62", "F138": "Si69 1.58", "H139": "F140 0.96", "F140": "H139 0.96", "H141": "O77 0.97"}, "bader_charges_e": {"Si69": 3.24, "O77": -1.49, "F138": -0.85, "H139": 0.77, "F140": -0.8, "H141": 0.69}, "gap_eV": {"r²SCAN+rVV10": 5.48, "HSE06-D3(BJ)": 6.38}, "dipole_e_Å": -0.14}, {"state": "the surface after the step", "is": "a minimum", "lengths_Å": {"Si69–F138": 1.59, "O77–H141": 0.96, "Si69–O77": 2.68}, "stiff_vibrations_per_cm": [3409, 3810], "bonded_neighbours_Å": {"Si69": "F138 1.59, O90 1.62, O76 1.62, O58 1.65", "O77": "H141 0.96, Si74 1.63", "F138": "Si69 1.59", "H141": "O77 0.96"}, "bader_charges_e": {"Si69": 3.24, "O77": -1.46, "F138": -0.85, "H141": 0.66}, "gap_eV": {"r²SCAN+rVV10": 5.56, "HSE06-D3(BJ)": 6.45}, "band_edges_from_the_vacuum_eV": {"r²SCAN+rVV10": {"highest_filled": -6.91, "lowest_empty": -1.35}, "HSE06-D3(BJ)": {"highest_filled": -7.59, "lowest_empty": -1.13}}, "dipole_e_Å": -0.03}, {"state": "the leaving gas", "is": "a molecule of HF", "lengths_Å": {"F140–H139": 0.92}, "stiff_vibrations_per_cm": [4049], "bonded_neighbours_Å": {"H139": "F140 0.92", "F140": "H139 0.92"}, "bader_charges_e": {"H139": 0.77, "F140": -0.77}, "homo_lumo_gap_eV": {"r²SCAN+rVV10": 9.72, "HSE06-D3(BJ)": 10.73}}]}, "structures": {"about": "Positions in Å of the reacting groups and the atoms that hold them, with the vacuum along +z. The minima and saddles are r²SCAN+rVV10's. The slab is periodic in its plane, so two bonded atoms may be printed a cell apart.", "the path's start": "O58 5.85 11.35 12.71; Si69 5.95 11.30 14.36; Si74 7.13 13.99 14.84; O76 4.57 10.72 14.93; O77 5.96 12.83 14.92; O90 7.17 10.39 14.87; F138 4.14 11.22 18.15; H139 4.02 11.90 17.52; F140 4.03 13.25 16.52; H141 4.75 13.12 15.89", "saddle 1": "O58 5.96 11.23 12.85; Si69 6.08 11.05 14.56; Si74 7.15 13.88 14.81; O76 4.60 10.55 14.91; O77 5.90 12.78 14.82; O90 7.37 10.06 14.66; F138 6.32 11.08 16.49; H139 5.45 11.77 16.86; F140 4.71 12.63 16.86; H141 5.24 12.87 15.69", "saddle 2": "O58 6.09 11.24 12.95; Si69 6.14 10.85 14.57; Si74 7.01 13.94 14.68; O76 4.55 10.73 15.01; O77 5.61 13.08 14.64; O90 6.86 9.39 14.62; F138 6.78 11.36 15.95; H139 4.04 11.74 16.15; F140 3.87 12.57 16.61; H141 5.00 13.19 15.39", "the path's end": "O58 6.13 11.23 12.99; Si69 6.16 10.69 14.55; Si74 6.99 14.01 14.70; O76 4.58 10.72 15.00; O77 5.54 13.29 14.75; O90 6.81 9.22 14.66; F138 6.84 11.34 15.82; H139 4.14 11.66 16.23; F140 3.99 12.41 16.80; H141 5.06 13.23 15.59"}, "notes_on_the_results": {"doubts": ["The path's start lies 0.41 eV above the adsorbed complex. No path up to it was converged, so a higher saddle may lie there."]}, "run_times": ["search for the lowest product with the learned potential PET-MAD and D3(BJ), 2 runs (139 to 141 atoms): 433 to 1,090 s each on 16 vCPUs (AMD EPYC, Intel Xeon).", "search for the step's paths with the learned potential PET-MAD and D3(BJ) (141 atoms): 7,612 s on 16 vCPUs (Intel Xeon).", "starts for a second search with the learned potential PET-MAD and D3(BJ) (141 atoms): 469 s on 8 vCPUs (Intel Xeon).", "searches for saddles and their ends with a learned potential, and not DFT (141 atoms): 71 s on one shared H100.", "single points on a second search's paths with the learned potential PET-MAD and D3(BJ) (141 atoms): 422 s on 4 vCPUs (AMD EPYC).", "first guesses at the step's saddles with the learned potential PET-MAD and D3(BJ) (139 atoms): 651 s on 16 vCPUs (AMD EPYC).", "relaxations with a learned potential, and not DFT (139 atoms): 56 s on one shared H100.", "checks of the proposed structures with the learned potential PET-MAD and D3(BJ) (139 atoms): 43 s on 8 vCPUs (AMD EPYC).", "search for adsorbed complexes with the learned potential PET-MAD and D3(BJ), 2 runs (141 atoms): 904 to 1,014 s each on 16 vCPUs (AMD EPYC, Intel Xeon).", "single points of a molecule or a capped cluster in HSE06-D3(BJ), ωB97M-V, r²SCAN+rVV10, in a triple-zeta basis, in PySCF, 8 runs (2 to 16 atoms): 8 to 195 s each on 8 vCPUs (AMD EPYC).", "CCSD(T) of a molecule or a capped cluster in a triple-zeta basis, with MP2 in a quadruple-zeta one, in PySCF, 3 runs (2 to 12 atoms): 10 to 173 s each on 8 vCPUs (AMD EPYC).", "CCSD(T) of a molecule or a capped cluster in a triple-zeta basis, with MP2 in a quadruple-zeta one, in PySCF, 5 runs (14 to 16 atoms): 123 to 401 s each on 16 vCPUs (AMD EPYC, Intel Xeon)."]}